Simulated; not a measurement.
{"material": "amorphous Zr₀.₉Ba₀.₁O₁.₉ on 4H-SiC", "family": "amorphous insulators on GaN and silicon carbide", "design": {"channel": "4H-SiC", "host": "Zr", "guest": "Ba", "share": 0.1, "nitrogen": 0}, "what": "one periodic stack of amorphous Zr₀.₉Ba₀.₁O₁.₉ and 4H-SiC(0001), with two interfaces", "formula": "Ba3Zr28C120H24O71Si120", "method": "Quenched from the melt with the learned potential PET-MAD, and partly relaxed in r²SCAN with the channel's inner planes held. The barriers use this stack's line-up, HSE06 edges for the channel, and dielectric-dependent PBE0 edges for the vibrating glass. The channel is two mirrored halves, whose backs are capped with hydrogen and face each other across a gap.", "check_against_measurements": {"summary": "Barriers for holes were compared with 18 photoemission values from three groups, mostly of simple oxides on GaN. A change of insulator within one group's values was 0.63 eV off, against 1.03 eV for predicting no change, but among the metal oxides alone it was hardly better than predicting no change. Barriers for electrons failed the same check (1.6 eV off, no better than no change), and oxynitrides, the interface's own dipole and the other properties are unchecked.", "properties": {"barrier for holes": {"bar": "missed, with an error in a change of 0.63 eV, where 0.5 was allowed and predicting no change gives 1.03", "least_change_taken_as_resolved": "0.65 eV"}}, "failed": {"barrier for electrons": "an error in a change of 1.63 eV, against a bar of 0.50 and 1.60 for predicting no change"}}, "known_limit": "Against 12 measured cases on GaN and SiC, ten of this method's conduction edges were within about 0.8 eV, as often high as low. MgO's was about 3 eV too low, and that of an oxide of Al and Ti 1.5 eV too high. So a change in the barrier for electrons between insulators was no better than predicting none.", "caveats": ["By our own rule, a cell is partly crystallised if its cations' strongest Bragg peak is over half a perfect crystal's. Glassy ones have 0.15 to 0.4 of it, and some lie between.", "The hybrid's gaps of these glasses can miss those of real films by about 2 eV either way. Silica's is 9.9 eV against a measured 8.9 (Afanas'ev and Stesmans, 2000), and MgO's barriers on GaN are 2.3 eV for holes and 0.1 for electrons, against a measured 1.2 and 2.8 (Supardan and colleagues, 2019)."], "quench_ps": 13.8, "partly_crystallised": false, "strongest_bragg_peak_of_the_cations": 0.383, "barriers_ev": {"electrons": 0.839, "holes": 1.596}, "r2scan_gap_at_one_k_point_ev": 1.756, "largest_force_left_ev_angstrom": 0.067, "structure_from_learned_potential": {"lattice_angstrom": [[9.228, 5.328, 0.0], [-9.228, 5.328, 0.0], [0.0, 0.0, 43.736]], "sites_fractional": [["Si", 0.9977, 0.5033, 0.6274], ["Si", 0.1631, 0.8336, 0.6287], ["Si", 0.0011, 0.004, 0.627], ["Si", 0.1684, 0.3339, 0.6269], ["Si", 0.3312, 0.6699, 0.6261], ["Si", 0.337, 0.1669, 0.6266], ["Si", 0.4988, 0.5058, 0.6287], ["Si", 0.6702, 0.836, 0.6272], ["Si", 0.5004, 0.0003, 0.6271], ["Si", 0.6656, 0.3333, 0.6254], ["Si", 0.828, 0.664, 0.6275], ["Si", 0.8317, 0.1679, 0.625], ["C", 0.164, 0.6688, 0.6127], ["C", 0.3319, 0.9983, 0.6129], ["C", 0.169, 0.1677, 0.6126], ["C", 0.3326, 0.5018, 0.6127], ["C", 0.502, 0.8345, 0.613], ["C", 0.4994, 0.3377, 0.6133], ["C", 0.6649, 0.6676, 0.6128], ["C", 0.8346, 0.0021, 0.6121], ["C", 0.6651, 0.1663, 0.6113], ["C", 0.8324, 0.5013, 0.612], ["C", 0.9969, 0.8339, 0.6137], ["C", 0.0013, 0.3362, 0.6132], ["Si", 0.1658, 0.6672, 0.5694], ["Si", 0.3327, 0.9992, 0.5694], ["Si", 0.1671, 0.1667, 0.5692], ["Si", 0.3334, 0.5001, 0.5693], ["Si", 0.5006, 0.8336, 0.5694], ["Si", 0.4997, 0.3346, 0.5694], ["Si", 0.6661, 0.6665, 0.5694], ["Si", 0.8334, 0.9999, 0.5689], ["Si", 0.6661, 0.1663, 0.5687], ["Si", 0.8334, 0.5005, 0.569], ["Si", 0.9994, 0.8333, 0.5697], ["Si", 0.0006, 0.3344, 0.5693], ["C", 0.1667, 0.5, 0.5547], ["C", 0.3333, 0.8333, 0.5547], ["C", 0.1667, 1.0, 0.5547], ["C", 0.3333, 0.3333, 0.5547], ["C", 0.5, 0.6667, 0.5547], ["C", 0.5, 0.1667, 0.5547], ["C", 0.6667, 0.5, 0.5547], ["C", 0.8333, 0.8333, 0.5547], ["C", 0.6667, 1.0, 0.5547], ["C", 0.8333, 0.3333, 0.5547], ["C", 0.0, 0.6667, 0.5547], ["C", 0.0, 0.1667, 0.5547], ["Si", 0.1667, 0.5, 0.5114], ["Si", 0.3333, 0.8333, 0.5114], ["Si", 0.1667, 1.0, 0.5114], ["Si", 0.3333, 0.3333, 0.5114], ["Si", 0.5, 0.6667, 0.5114], ["Si", 0.5, 0.1667, 0.5114], ["Si", 0.6667, 0.5, 0.5114], ["Si", 0.8333, 0.8333, 0.5114], ["Si", 0.6667, 1.0, 0.5114], ["Si", 0.8333, 0.3333, 0.5114], ["Si", 0.0, 0.6667, 0.5114], ["Si", 0.0, 0.1667, 0.5114], ["C", 0.1667, 0.6667, 0.497], ["C", 0.3333, 0.0, 0.497], ["C", 0.1667, 0.1667, 0.497], ["C", 0.3333, 0.5, 0.497], ["C", 0.5, 0.8333, 0.497], ["C", 0.5, 0.3333, 0.497], ["C", 0.6667, 0.6667, 0.497], ["C", 0.8333, 0.0, 0.497], ["C", 0.6667, 0.1667, 0.497], ["C", 0.8333, 0.5, 0.497], ["C", 0.0, 0.8333, 0.497], ["C", 0.0, 0.3333, 0.497], ["Si", 0.1667, 0.6667, 0.4539], ["Si", 0.3333, 0.0, 0.4539], ["Si", 0.1667, 0.1667, 0.4539], ["Si", 0.3333, 0.5, 0.4539], ["Si", 0.5, 0.8333, 0.4539], ["Si", 0.5, 0.3333, 0.4539], ["Si", 0.6667, 0.6667, 0.4539], ["Si", 0.8333, 0.0, 0.4539], ["Si", 0.6667, 0.1667, 0.4539], ["Si", 0.8333, 0.5, 0.4539], ["Si", 0.0, 0.8333, 0.4539], ["Si", 0.0, 0.3333, 0.4539], ["C", 1.0, 0.5, 0.4396], ["C", 0.1667, 0.8333, 0.4396], ["C", 0.0, 0.0, 0.4396], ["C", 0.1667, 0.3333, 0.4396], ["C", 0.3333, 0.6667, 0.4396], ["C", 0.3333, 0.1667, 0.4396], ["C", 0.5, 0.5, 0.4396], ["C", 0.6667, 0.8333, 0.4396], ["C", 0.5, 1.0, 0.4396], ["C", 0.6667, 0.3333, 0.4396], ["C", 0.8333, 0.6667, 0.4396], ["C", 0.8333, 0.1667, 0.4396], ["Si", 1.0, 0.5, 0.3963], ["Si", 0.1667, 0.8333, 0.3963], ["Si", 0.0, 0.0, 0.3963], ["Si", 0.1667, 0.3333, 0.3963], ["Si", 0.3333, 0.6667, 0.3963], ["Si", 0.3333, 0.1667, 0.3963], ["Si", 0.5, 0.5, 0.3963], ["Si", 0.6667, 0.8333, 0.3963], ["Si", 0.5, 1.0, 0.3963], ["Si", 0.6667, 0.3333, 0.3963], ["Si", 0.8333, 0.6667, 0.3963], ["Si", 0.8333, 0.1667, 0.3963], ["C", 0.1667, 0.6667, 0.3819], ["C", 0.3333, 0.0, 0.3819], ["C", 0.1667, 0.1667, 0.3819], ["C", 0.3333, 0.5, 0.3819], ["C", 0.5, 0.8333, 0.3819], ["C", 0.5, 0.3333, 0.3819], ["C", 0.6667, 0.6667, 0.3819], ["C", 0.8333, 0.0, 0.3819], ["C", 0.6667, 0.1667, 0.3819], ["C", 0.8333, 0.5, 0.3819], ["C", 0.0, 0.8333, 0.3819], ["C", 0.0, 0.3333, 0.3819], ["H", 0.1667, 0.6667, 0.3574], ["H", 0.3333, 0.0, 0.3574], ["H", 0.1667, 0.1667, 0.3574], ["H", 0.3333, 0.5, 0.3574], ["H", 0.5, 0.8333, 0.3574], ["H", 0.5, 0.3333, 0.3574], ["H", 0.6667, 0.6667, 0.3574], ["H", 0.8333, 0.0, 0.3574], ["H", 0.6667, 0.1667, 0.3574], ["H", 0.8333, 0.5, 0.3574], ["H", 0.0, 0.8333, 0.3574], ["H", 0.0, 0.3333, 0.3574], ["Si", 0.001, 0.5057, 0.9973], ["Si", 0.1657, 0.8372, 0.9993], ["Si", 0.0003, 0.0011, 0.0005], ["Si", 0.1644, 0.3285, 0.9971], ["Si", 0.3306, 0.6737, 0.9991], ["Si", 0.334, 0.1644, 0.9974], ["Si", 0.5008, 0.5, 0.0085], ["Si", 0.6654, 0.834, 0.9999], ["Si", 0.5041, 0.0011, 0.9985], ["Si", 0.673, 0.3371, 0.9998], ["Si", 0.8368, 0.6669, 0.0011], ["Si", 0.8358, 0.1669, 0.9983], ["C", 0.1652, 0.6692, 0.0142], ["C", 0.3362, 0.0017, 0.0132], ["C", 0.1695, 0.1677, 0.0136], ["C", 0.3319, 0.5012, 0.0121], ["C", 0.4996, 0.8334, 0.0144], ["C", 0.5005, 0.332, 0.0136], ["C", 0.6681, 0.6677, 0.0146], ["C", 0.833, 0.0002, 0.0145], ["C", 0.6695, 0.1686, 0.0136], ["C", 0.8361, 0.5017, 0.015], ["C", 0.9997, 0.835, 0.015], ["C", 0.0023, 0.3364, 0.012], ["Si", 0.1661, 0.6674, 0.0571], ["Si", 0.3337, 0.0001, 0.0568], ["Si", 0.1669, 0.1665, 0.057], ["Si", 0.3318, 0.5001, 0.0577], ["Si", 0.4996, 0.834, 0.0573], ["Si", 0.4999, 0.3318, 0.058], ["Si", 0.6677, 0.6678, 0.0585], ["Si", 0.8332, 0.0005, 0.0574], ["Si", 0.6676, 0.1668, 0.0569], ["Si", 0.8349, 0.5002, 0.0576], ["Si", 0.0005, 0.8337, 0.0577], ["Si", 0.0001, 0.3337, 0.0563], ["C", 0.1667, 0.5, 0.0718], ["C", 0.3333, 0.8333, 0.0718], ["C", 0.1667, 1.0, 0.0718], ["C", 0.3333, 0.3333, 0.0718], ["C", 0.5, 0.6667, 0.0718], ["C", 0.5, 0.1667, 0.0718], ["C", 0.6667, 0.5, 0.0718], ["C", 0.8333, 0.8333, 0.0718], ["C", 0.6667, 1.0, 0.0718], ["C", 0.8333, 0.3333, 0.0718], ["C", 0.0, 0.6667, 0.0718], ["C", 0.0, 0.1667, 0.0718], ["Si", 0.1667, 0.5, 0.1151], ["Si", 0.3333, 0.8333, 0.1151], ["Si", 0.1667, 1.0, 0.1151], ["Si", 0.3333, 0.3333, 0.1151], ["Si", 0.5, 0.6667, 0.1151], ["Si", 0.5, 0.1667, 0.1151], ["Si", 0.6667, 0.5, 0.1151], ["Si", 0.8333, 0.8333, 0.1151], ["Si", 0.6667, 1.0, 0.1151], ["Si", 0.8333, 0.3333, 0.1151], ["Si", 0.0, 0.6667, 0.1151], ["Si", 0.0, 0.1667, 0.1151], ["C", 0.1667, 0.6667, 0.1296], ["C", 0.3333, 0.0, 0.1296], ["C", 0.1667, 0.1667, 0.1296], ["C", 0.3333, 0.5, 0.1296], ["C", 0.5, 0.8333, 0.1296], ["C", 0.5, 0.3333, 0.1296], ["C", 0.6667, 0.6667, 0.1296], ["C", 0.8333, 0.0, 0.1296], ["C", 0.6667, 0.1667, 0.1296], ["C", 0.8333, 0.5, 0.1296], ["C", 0.0, 0.8333, 0.1296], ["C", 0.0, 0.3333, 0.1296], ["Si", 0.1667, 0.6667, 0.1727], ["Si", 0.3333, 0.0, 0.1727], ["Si", 0.1667, 0.1667, 0.1727], ["Si", 0.3333, 0.5, 0.1727], ["Si", 0.5, 0.8333, 0.1727], ["Si", 0.5, 0.3333, 0.1727], ["Si", 0.6667, 0.6667, 0.1727], ["Si", 0.8333, 0.0, 0.1727], ["Si", 0.6667, 0.1667, 0.1727], ["Si", 0.8333, 0.5, 0.1727], ["Si", 0.0, 0.8333, 0.1727], ["Si", 0.0, 0.3333, 0.1727], ["C", 1.0, 0.5, 0.187], ["C", 0.1667, 0.8333, 0.187], ["C", 0.0, 0.0, 0.187], ["C", 0.1667, 0.3333, 0.187], ["C", 0.3333, 0.6667, 0.187], ["C", 0.3333, 0.1667, 0.187], ["C", 0.5, 0.5, 0.187], ["C", 0.6667, 0.8333, 0.187], ["C", 0.5, 1.0, 0.187], ["C", 0.6667, 0.3333, 0.187], ["C", 0.8333, 0.6667, 0.187], ["C", 0.8333, 0.1667, 0.187], ["Si", 1.0, 0.5, 0.2303], ["Si", 0.1667, 0.8333, 0.2303], ["Si", 0.0, 0.0, 0.2303], ["Si", 0.1667, 0.3333, 0.2303], ["Si", 0.3333, 0.6667, 0.2303], ["Si", 0.3333, 0.1667, 0.2303], ["Si", 0.5, 0.5, 0.2303], ["Si", 0.6667, 0.8333, 0.2303], ["Si", 0.5, 1.0, 0.2303], ["Si", 0.6667, 0.3333, 0.2303], ["Si", 0.8333, 0.6667, 0.2303], ["Si", 0.8333, 0.1667, 0.2303], ["C", 0.1667, 0.6667, 0.2447], ["C", 0.3333, 0.0, 0.2447], ["C", 0.1667, 0.1667, 0.2447], ["C", 0.3333, 0.5, 0.2447], ["C", 0.5, 0.8333, 0.2447], ["C", 0.5, 0.3333, 0.2447], ["C", 0.6667, 0.6667, 0.2447], ["C", 0.8333, 0.0, 0.2447], ["C", 0.6667, 0.1667, 0.2447], ["C", 0.8333, 0.5, 0.2447], ["C", 0.0, 0.8333, 0.2447], ["C", 0.0, 0.3333, 0.2447], ["H", 0.1667, 0.6667, 0.2692], ["H", 0.3333, 0.0, 0.2692], ["H", 0.1667, 0.1667, 0.2692], ["H", 0.3333, 0.5, 0.2692], ["H", 0.5, 0.8333, 0.2692], ["H", 0.5, 0.3333, 0.2692], ["H", 0.6667, 0.6667, 0.2692], ["H", 0.8333, 0.0, 0.2692], ["H", 0.6667, 0.1667, 0.2692], ["H", 0.8333, 0.5, 0.2692], ["H", 0.0, 0.8333, 0.2692], ["H", 0.0, 0.3333, 0.2692], ["O", 0.2809, 0.0734, 0.722], ["Zr", 0.1506, 0.3088, 0.8149], ["Zr", 0.0752, 0.1693, 0.923], ["O", 0.1784, 0.5755, 0.8981], ["Zr", 0.814, 0.3343, 0.6917], ["Ba", 0.3741, 0.0503, 0.7922], ["O", 0.0032, 0.0026, 0.9632], ["Zr", 0.3893, 0.654, 0.8189], ["O", 0.1556, 0.8417, 0.9624], ["O", 0.1165, 0.9021, 0.8218], ["O", 0.482, 0.327, 0.7714], ["Zr", 0.6706, 0.6757, 0.6994], ["O", 0.7932, 0.7242, 0.843], ["O", 0.8567, 0.9668, 0.912], ["O", 0.5585, 0.8222, 0.9025], ["O", 0.8298, 0.1681, 0.6628], ["O", 0.9647, 0.2416, 0.838], ["O", 0.8821, 0.7854, 0.7145], ["O", 0.7044, 0.873, 0.7244], ["O", 0.666, 0.3224, 0.6623], ["Zr", 0.1243, 0.5921, 0.7605], ["O", 0.1689, 0.3191, 0.9599], ["O", 0.9595, 0.3923, 0.7731], ["O", 0.4554, 0.6392, 0.7233], ["O", 0.0086, 0.6249, 0.8505], ["O", 0.1339, 0.4964, 0.7211], ["O", 0.3213, 0.6665, 0.6632], ["O", 0.7313, 0.658, 0.9114], ["O", 0.6657, 0.2436, 0.7855], ["Ba", 0.4119, 0.5318, 0.9309], ["O", 0.8631, 0.4988, 0.7206], ["O", 0.4533, 0.9449, 0.734], ["Ba", 0.8936, 0.867, 0.7781], ["O", 0.3145, 0.6739, 0.962], ["O", 0.8333, 0.6674, 0.964], ["O", 0.9818, 0.5036, 0.6653], ["O", 0.5425, 0.6803, 0.7823], ["O", 0.1062, 0.7433, 0.7391], ["Zr", 0.4882, 0.9211, 0.8713], ["Zr", 0.4504, 0.0735, 0.702], ["Zr", 0.1684, 0.6937, 0.9313], ["O", 0.1466, 0.8258, 0.6662], ["O", 0.6114, 0.4047, 0.8451], ["O", 0.4164, 0.1396, 0.8686], ["O", 0.6936, 0.8453, 0.665], ["O", 0.2898, 0.2678, 0.9033], ["O", 0.837, 0.1519, 0.9611], ["O", 0.3051, 0.8916, 0.9017], ["O", 0.522, 0.9978, 0.9617], ["O", 0.2229, 0.4351, 0.7729], ["Zr", 0.5431, 0.8425, 0.7546], ["O", 0.5559, 0.8007, 0.8439], ["O", 0.8127, 0.6512, 0.6651], ["Zr", 0.8131, 0.5532, 0.8292], ["O", 0.8207, 0.5758, 0.7846], ["O", 0.8252, 0.3648, 0.8388], ["Zr", 0.6801, 0.9929, 0.9341], ["O", 0.993, 0.697, 0.9115], ["Zr", 0.9326, 0.8354, 0.9306], ["Zr", 0.3003, 0.5205, 0.693], ["O", 0.9953, 0.1608, 0.7834], ["Zr", 0.0199, 0.4273, 0.8686], ["O", 0.3177, 0.8198, 0.8418], ["Zr", 0.1461, 0.831, 0.859], ["Zr", 0.7916, 0.184, 0.8069], ["O", 0.2682, 0.3393, 0.7227], ["Zr", 0.6558, 0.2624, 0.8716], ["O", 0.4775, 0.5473, 0.8747], ["O", 0.6236, 0.2466, 0.7191], ["Zr", 0.9965, 0.6991, 0.6991], ["O", 0.6087, 0.0919, 0.9027], ["O", 0.3432, 0.161, 0.6644], ["O", 0.9995, 0.5262, 0.9601], ["O", 0.6602, 0.8263, 0.9629], ["O", 0.6263, 0.0893, 0.8419], ["O", 0.324, 0.7295, 0.7807], ["O", 0.8423, 0.3993, 0.8969], ["Zr", 0.1975, 0.159, 0.6956], ["O", 0.3916, 0.4596, 0.8164], ["Zr", 0.4358, 0.4786, 0.7621], ["Zr", 0.6621, 0.731, 0.8752], ["O", 0.8598, 0.2028, 0.719], ["Zr", 0.0478, 0.2799, 0.7451], ["Zr", 0.3529, 0.1112, 0.9154], ["Zr", 0.693, 0.3981, 0.7561], ["O", 0.6821, 0.3552, 0.9633], ["O", 0.0171, 0.0893, 0.7229], ["O", 0.4966, 0.5277, 0.6669], ["O", 0.5025, 0.0026, 0.6642], ["O", 0.3455, 0.1668, 0.9603], ["O", 0.1816, 0.332, 0.665], ["Zr", 0.843, 0.0243, 0.6944], ["O", 0.6833, 0.9875, 0.7837], ["O", 0.2287, 0.2026, 0.8365], ["O", 0.0076, 0.0252, 0.6651], ["O", 0.0243, 0.2788, 0.8972], ["Zr", 0.4051, 0.3387, 0.8599], ["O", 0.6204, 0.532, 0.7333], ["Zr", 0.7752, 0.4909, 0.9281], ["O", 0.1866, 0.5042, 0.8351], ["O", 0.5749, 0.3439, 0.9072], ["O", 0.1249, 0.9985, 0.9087]]}, "structure_after_r2scan": {"lattice_angstrom": [[9.228, 5.328, 0.0], [-9.228, 5.328, 0.0], [0.0, 0.0, 43.736]], "sites_fractional": [["Si", 0.9966, 0.5004, 0.6273], ["Si", 0.1624, 0.8311, 0.6286], ["Si", 0.0004, 0.0018, 0.6265], ["Si", 0.1679, 0.3318, 0.6267], ["Si", 0.3304, 0.6673, 0.6262], ["Si", 0.3364, 0.1647, 0.6264], ["Si", 0.4984, 0.5035, 0.6285], ["Si", 0.6694, 0.8334, 0.627], ["Si", 0.4996, 0.9983, 0.6269], ["Si", 0.6653, 0.3314, 0.6254], ["Si", 0.8273, 0.6614, 0.6273], ["Si", 0.8308, 0.1653, 0.6248], ["C", 0.1634, 0.6665, 0.6128], ["C", 0.3312, 0.9962, 0.6129], ["C", 0.1686, 0.166, 0.6125], ["C", 0.3321, 0.5, 0.6126], ["C", 0.501, 0.8323, 0.613], ["C", 0.4992, 0.3357, 0.6132], ["C", 0.6646, 0.6656, 0.6126], ["C", 0.8337, 1.0, 0.6119], ["C", 0.6644, 0.1645, 0.6113], ["C", 0.832, 0.4992, 0.6118], ["C", 0.9964, 0.8319, 0.6136], ["C", 0.0006, 0.334, 0.6132], ["Si", 0.1656, 0.6667, 0.5694], ["Si", 0.3325, 0.9987, 0.5695], ["Si", 0.1671, 0.1665, 0.5691], ["Si", 0.3334, 0.4998, 0.5693], ["Si", 0.5004, 0.8332, 0.5694], ["Si", 0.4997, 0.3343, 0.5695], ["Si", 0.666, 0.6661, 0.5694], ["Si", 0.8332, 0.9995, 0.5689], ["Si", 0.6659, 0.1659, 0.5687], ["Si", 0.8333, 0.5001, 0.569], ["Si", 0.9993, 0.8329, 0.5697], ["Si", 0.0005, 0.334, 0.5693], ["C", 0.1667, 0.5, 0.5547], ["C", 0.3333, 0.8333, 0.5547], ["C", 0.1667, 1.0, 0.5547], ["C", 0.3333, 0.3333, 0.5547], ["C", 0.5, 0.6667, 0.5547], ["C", 0.5, 0.1667, 0.5547], ["C", 0.6667, 0.5, 0.5547], ["C", 0.8333, 0.8333, 0.5547], ["C", 0.6667, 1.0, 0.5547], ["C", 0.8333, 0.3333, 0.5547], ["C", 0.0, 0.6667, 0.5547], ["C", 0.0, 0.1667, 0.5547], ["Si", 0.1667, 0.5, 0.5114], ["Si", 0.3333, 0.8333, 0.5114], ["Si", 0.1667, 1.0, 0.5114], ["Si", 0.3333, 0.3333, 0.5114], ["Si", 0.5, 0.6667, 0.5114], ["Si", 0.5, 0.1667, 0.5114], ["Si", 0.6667, 0.5, 0.5114], ["Si", 0.8333, 0.8333, 0.5114], ["Si", 0.6667, 1.0, 0.5114], ["Si", 0.8333, 0.3333, 0.5114], ["Si", 0.0, 0.6667, 0.5114], ["Si", 0.0, 0.1667, 0.5114], ["C", 0.1667, 0.6667, 0.497], ["C", 0.3333, 0.0, 0.497], ["C", 0.1667, 0.1667, 0.497], ["C", 0.3333, 0.5, 0.497], ["C", 0.5, 0.8333, 0.497], ["C", 0.5, 0.3333, 0.497], ["C", 0.6667, 0.6667, 0.497], ["C", 0.8333, 0.0, 0.497], ["C", 0.6667, 0.1667, 0.497], ["C", 0.8333, 0.5, 0.497], ["C", 0.0, 0.8333, 0.497], ["C", 0.0, 0.3333, 0.497], ["Si", 0.1667, 0.6667, 0.4539], ["Si", 0.3333, 0.0, 0.4539], ["Si", 0.1667, 0.1667, 0.4539], ["Si", 0.3333, 0.5, 0.4539], ["Si", 0.5, 0.8333, 0.4539], ["Si", 0.5, 0.3333, 0.4539], ["Si", 0.6667, 0.6667, 0.4539], ["Si", 0.8333, 0.0, 0.4539], ["Si", 0.6667, 0.1667, 0.4539], ["Si", 0.8333, 0.5, 0.4539], ["Si", 0.0, 0.8333, 0.4539], ["Si", 0.0, 0.3333, 0.4539], ["C", 1.0, 0.5, 0.4396], ["C", 0.1667, 0.8333, 0.4396], ["C", 0.0, 0.0, 0.4396], ["C", 0.1667, 0.3333, 0.4396], ["C", 0.3333, 0.6667, 0.4396], ["C", 0.3333, 0.1667, 0.4396], ["C", 0.5, 0.5, 0.4396], ["C", 0.6667, 0.8333, 0.4396], ["C", 0.5, 1.0, 0.4396], ["C", 0.6667, 0.3333, 0.4396], ["C", 0.8333, 0.6667, 0.4396], ["C", 0.8333, 0.1667, 0.4396], ["Si", 1.0, 0.5, 0.3963], ["Si", 0.1667, 0.8333, 0.3963], ["Si", 0.0, 0.0, 0.3963], ["Si", 0.1667, 0.3333, 0.3963], ["Si", 0.3333, 0.6667, 0.3963], ["Si", 0.3333, 0.1667, 0.3963], ["Si", 0.5, 0.5, 0.3963], ["Si", 0.6667, 0.8333, 0.3963], ["Si", 0.5, 1.0, 0.3963], ["Si", 0.6667, 0.3333, 0.3963], ["Si", 0.8333, 0.6667, 0.3963], ["Si", 0.8333, 0.1667, 0.3963], ["C", 0.1667, 0.6667, 0.3819], ["C", 0.3333, 0.0, 0.3819], ["C", 0.1667, 0.1667, 0.3819], ["C", 0.3333, 0.5, 0.3819], ["C", 0.5, 0.8333, 0.3819], ["C", 0.5, 0.3333, 0.3819], ["C", 0.6667, 0.6667, 0.3819], ["C", 0.8333, 0.0, 0.3819], ["C", 0.6667, 0.1667, 0.3819], ["C", 0.8333, 0.5, 0.3819], ["C", 0.0, 0.8333, 0.3819], ["C", 0.0, 0.3333, 0.3819], ["H", 0.1667, 0.6667, 0.3574], ["H", 0.3333, 0.0, 0.3574], ["H", 0.1667, 0.1667, 0.3574], ["H", 0.3333, 0.5, 0.3574], ["H", 0.5, 0.8333, 0.3574], ["H", 0.5, 0.3333, 0.3574], ["H", 0.6667, 0.6667, 0.3574], ["H", 0.8333, 0.0, 0.3574], ["H", 0.6667, 0.1667, 0.3574], ["H", 0.8333, 0.5, 0.3574], ["H", 0.0, 0.8333, 0.3574], ["H", 0.0, 0.3333, 0.3574], ["Si", 0.0001, 0.504, 0.9976], ["Si", 0.1665, 0.8366, 0.9991], ["Si", 0.9999, 0.0, 0.0007], ["Si", 0.1639, 0.3276, 0.9974], ["Si", 0.3306, 0.6718, 0.9989], ["Si", 0.3333, 0.1637, 0.998], ["Si", 0.5009, 0.4993, 0.0091], ["Si", 0.6651, 0.8329, 0.0001], ["Si", 0.5035, 0.0003, 0.9984], ["Si", 0.672, 0.337, 0.9996], ["Si", 0.8364, 0.666, 0.0012], ["Si", 0.8347, 0.1657, 0.9983], ["C", 0.1654, 0.6683, 0.014], ["C", 0.336, 0.0008, 0.0133], ["C", 0.1687, 0.1668, 0.0138], ["C", 0.3318, 0.5002, 0.0123], ["C", 0.499, 0.8325, 0.0143], ["C", 0.5001, 0.3312, 0.014], ["C", 0.6682, 0.6671, 0.0148], ["C", 0.8328, 0.9994, 0.0145], ["C", 0.6688, 0.1683, 0.0134], ["C", 0.8355, 0.5008, 0.0149], ["C", 0.0001, 0.8342, 0.0149], ["C", 0.0015, 0.3352, 0.0121], ["Si", 0.1662, 0.6674, 0.057], ["Si", 0.3335, 0.9997, 0.0567], ["Si", 0.1666, 0.1662, 0.057], ["Si", 0.332, 0.4999, 0.0578], ["Si", 0.4994, 0.8338, 0.0572], ["Si", 0.4998, 0.3317, 0.0582], ["Si", 0.6677, 0.6676, 0.0586], ["Si", 0.833, 0.0003, 0.0573], ["Si", 0.6675, 0.1669, 0.0567], ["Si", 0.8348, 0.5, 0.0575], ["Si", 0.0006, 0.8334, 0.0576], ["Si", 0.9997, 0.3333, 0.0563], ["C", 0.1667, 0.5, 0.0718], ["C", 0.3333, 0.8333, 0.0718], ["C", 0.1667, 1.0, 0.0718], ["C", 0.3333, 0.3333, 0.0718], ["C", 0.5, 0.6667, 0.0718], ["C", 0.5, 0.1667, 0.0718], ["C", 0.6667, 0.5, 0.0718], ["C", 0.8333, 0.8333, 0.0718], ["C", 0.6667, 1.0, 0.0718], ["C", 0.8333, 0.3333, 0.0718], ["C", 0.0, 0.6667, 0.0718], ["C", 0.0, 0.1667, 0.0718], ["Si", 0.1667, 0.5, 0.1151], ["Si", 0.3333, 0.8333, 0.1151], ["Si", 0.1667, 1.0, 0.1151], ["Si", 0.3333, 0.3333, 0.1151], ["Si", 0.5, 0.6667, 0.1151], ["Si", 0.5, 0.1667, 0.1151], ["Si", 0.6667, 0.5, 0.1151], ["Si", 0.8333, 0.8333, 0.1151], ["Si", 0.6667, 1.0, 0.1151], ["Si", 0.8333, 0.3333, 0.1151], ["Si", 0.0, 0.6667, 0.1151], ["Si", 0.0, 0.1667, 0.1151], ["C", 0.1667, 0.6667, 0.1296], ["C", 0.3333, 0.0, 0.1296], ["C", 0.1667, 0.1667, 0.1296], ["C", 0.3333, 0.5, 0.1296], ["C", 0.5, 0.8333, 0.1296], ["C", 0.5, 0.3333, 0.1296], ["C", 0.6667, 0.6667, 0.1296], ["C", 0.8333, 0.0, 0.1296], ["C", 0.6667, 0.1667, 0.1296], ["C", 0.8333, 0.5, 0.1296], ["C", 0.0, 0.8333, 0.1296], ["C", 0.0, 0.3333, 0.1296], ["Si", 0.1667, 0.6667, 0.1727], ["Si", 0.3333, 0.0, 0.1727], ["Si", 0.1667, 0.1667, 0.1727], ["Si", 0.3333, 0.5, 0.1727], ["Si", 0.5, 0.8333, 0.1727], ["Si", 0.5, 0.3333, 0.1727], ["Si", 0.6667, 0.6667, 0.1727], ["Si", 0.8333, 0.0, 0.1727], ["Si", 0.6667, 0.1667, 0.1727], ["Si", 0.8333, 0.5, 0.1727], ["Si", 0.0, 0.8333, 0.1727], ["Si", 0.0, 0.3333, 0.1727], ["C", 1.0, 0.5, 0.187], ["C", 0.1667, 0.8333, 0.187], ["C", 0.0, 0.0, 0.187], ["C", 0.1667, 0.3333, 0.187], ["C", 0.3333, 0.6667, 0.187], ["C", 0.3333, 0.1667, 0.187], ["C", 0.5, 0.5, 0.187], ["C", 0.6667, 0.8333, 0.187], ["C", 0.5, 1.0, 0.187], ["C", 0.6667, 0.3333, 0.187], ["C", 0.8333, 0.6667, 0.187], ["C", 0.8333, 0.1667, 0.187], ["Si", 1.0, 0.5, 0.2303], ["Si", 0.1667, 0.8333, 0.2303], ["Si", 0.0, 0.0, 0.2303], ["Si", 0.1667, 0.3333, 0.2303], ["Si", 0.3333, 0.6667, 0.2303], ["Si", 0.3333, 0.1667, 0.2303], ["Si", 0.5, 0.5, 0.2303], ["Si", 0.6667, 0.8333, 0.2303], ["Si", 0.5, 1.0, 0.2303], ["Si", 0.6667, 0.3333, 0.2303], ["Si", 0.8333, 0.6667, 0.2303], ["Si", 0.8333, 0.1667, 0.2303], ["C", 0.1667, 0.6667, 0.2447], ["C", 0.3333, 0.0, 0.2447], ["C", 0.1667, 0.1667, 0.2447], ["C", 0.3333, 0.5, 0.2447], ["C", 0.5, 0.8333, 0.2447], ["C", 0.5, 0.3333, 0.2447], ["C", 0.6667, 0.6667, 0.2447], ["C", 0.8333, 0.0, 0.2447], ["C", 0.6667, 0.1667, 0.2447], ["C", 0.8333, 0.5, 0.2447], ["C", 0.0, 0.8333, 0.2447], ["C", 0.0, 0.3333, 0.2447], ["H", 0.1667, 0.6667, 0.2692], ["H", 0.3333, 0.0, 0.2692], ["H", 0.1667, 0.1667, 0.2692], ["H", 0.3333, 0.5, 0.2692], ["H", 0.5, 0.8333, 0.2692], ["H", 0.5, 0.3333, 0.2692], ["H", 0.6667, 0.6667, 0.2692], ["H", 0.8333, 0.0, 0.2692], ["H", 0.6667, 0.1667, 0.2692], ["H", 0.8333, 0.5, 0.2692], ["H", 0.0, 0.8333, 0.2692], ["H", 0.0, 0.3333, 0.2692], ["O", 0.2736, 0.0624, 0.7214], ["Zr", 0.15, 0.2969, 0.8147], ["Zr", 0.0756, 0.1688, 0.9238], ["O", 0.1727, 0.5745, 0.897], ["Zr", 0.8111, 0.3248, 0.6915], ["Ba", 0.3755, 0.0448, 0.7944], ["O", 0.0031, 0.0006, 0.9635], ["Zr", 0.3811, 0.6435, 0.8184], ["O", 0.1599, 0.8414, 0.962], ["O", 0.1164, 0.8923, 0.8224], ["O", 0.4731, 0.3161, 0.7697], ["Zr", 0.6678, 0.6691, 0.6988], ["O", 0.7857, 0.7074, 0.8428], ["O", 0.8598, 0.9723, 0.9132], ["O", 0.56, 0.8174, 0.9026], ["O", 0.8281, 0.1632, 0.6625], ["O", 0.9585, 0.2284, 0.8358], ["O", 0.8809, 0.7767, 0.7136], ["O", 0.703, 0.8656, 0.724], ["O", 0.6672, 0.321, 0.6622], ["Zr", 0.1169, 0.5788, 0.762], ["O", 0.1691, 0.32, 0.9602], ["O", 0.9564, 0.3672, 0.7739], ["O", 0.4539, 0.6322, 0.7229], ["O", 0.9995, 0.6112, 0.8493], ["O", 0.1304, 0.4905, 0.7216], ["O", 0.3195, 0.6622, 0.6633], ["O", 0.7317, 0.6606, 0.9113], ["O", 0.6614, 0.2441, 0.7866], ["Ba", 0.4205, 0.5261, 0.9322], ["O", 0.8569, 0.488, 0.7203], ["O", 0.4481, 0.9319, 0.7335], ["Ba", 0.9212, 0.8597, 0.7737], ["O", 0.3145, 0.6675, 0.9617], ["O", 0.833, 0.6664, 0.964], ["O", 0.9808, 0.4985, 0.6653], ["O", 0.5335, 0.6719, 0.7823], ["O", 0.0967, 0.7287, 0.7395], ["Zr", 0.4841, 0.9122, 0.8715], ["Zr", 0.4426, 0.0598, 0.7021], ["Zr", 0.1656, 0.6855, 0.9317], ["O", 0.1462, 0.8222, 0.6662], ["O", 0.6005, 0.3851, 0.8436], ["O", 0.414, 0.1333, 0.8718], ["O", 0.6925, 0.8401, 0.6647], ["O", 0.2897, 0.2613, 0.9051], ["O", 0.835, 0.1499, 0.9611], ["O", 0.3, 0.8822, 0.9021], ["O", 0.5196, 0.9955, 0.9615], ["O", 0.2233, 0.4362, 0.773], ["Zr", 0.5432, 0.8352, 0.7543], ["O", 0.5497, 0.7918, 0.8437], ["O", 0.8113, 0.6454, 0.6648], ["Zr", 0.8027, 0.5375, 0.8282], ["O", 0.8244, 0.5623, 0.7837], ["O", 0.8193, 0.3526, 0.8403], ["Zr", 0.6788, 0.9883, 0.9344], ["O", 0.9908, 0.6951, 0.9113], ["Zr", 0.9276, 0.8332, 0.9308], ["Zr", 0.2951, 0.5157, 0.6931], ["O", 0.0346, 0.1487, 0.7812], ["Zr", 0.0162, 0.4186, 0.8677], ["O", 0.3123, 0.8084, 0.8427], ["Zr", 0.1379, 0.814, 0.8594], ["Zr", 0.779, 0.1757, 0.8078], ["O", 0.2662, 0.3333, 0.7224], ["Zr", 0.6528, 0.2567, 0.8732], ["O", 0.4721, 0.5386, 0.8752], ["O", 0.619, 0.2334, 0.7189], ["Zr", 0.9946, 0.6885, 0.6984], ["O", 0.6094, 0.0848, 0.9026], ["O", 0.3416, 0.1575, 0.6641], ["O", 0.9981, 0.5231, 0.9603], ["O", 0.6602, 0.8224, 0.9631], ["O", 0.6133, 0.0804, 0.8417], ["O", 0.3161, 0.7232, 0.7811], ["O", 0.8423, 0.3933, 0.8977], ["Zr", 0.195, 0.1529, 0.6949], ["O", 0.3863, 0.4493, 0.8166], ["Zr", 0.4307, 0.4711, 0.7613], ["Zr", 0.6553, 0.7207, 0.874], ["O", 0.8602, 0.1952, 0.7189], ["Zr", 0.049, 0.2699, 0.7454], ["Zr", 0.3403, 0.0944, 0.917], ["Zr", 0.6844, 0.3885, 0.7547], ["O", 0.6779, 0.3562, 0.9631], ["O", 0.0146, 0.0801, 0.7218], ["O", 0.496, 0.5242, 0.6666], ["O", 0.5021, 0.999, 0.6641], ["O", 0.3445, 0.1673, 0.9609], ["O", 0.1812, 0.329, 0.6648], ["Zr", 0.8409, 0.0184, 0.694], ["O", 0.682, 0.987, 0.7828], ["O", 0.2241, 0.1937, 0.839], ["O", 0.0058, 0.0221, 0.6645], ["O", 0.0296, 0.2769, 0.8964], ["Zr", 0.4016, 0.3291, 0.8613], ["O", 0.6203, 0.5288, 0.7336], ["Zr", 0.7769, 0.4907, 0.9278], ["O", 0.1791, 0.4941, 0.8343], ["O", 0.5823, 0.3542, 0.9063], ["O", 0.1204, 0.9931, 0.9096]]}, "definitions": "The barrier for holes is the channel's valence edge less the insulator's, and that for electrons is the insulator's conduction edge less the channel's. By our own rule, the glass's valence edge passes over one filled level for every 20 anions, which in oxides usually puts it 0.2 to 0.7 eV under the highest, and with nitrogen can put it further. Its conduction edge passes over up to as many empty levels that are spread over fewer than ten atoms.", "run_times": ["r²SCAN and HSE06 on the channel's crystal (8 atoms): 8 s on 16 vCPUs (Intel Xeon).", "melt, quench and vibrations of the glass with PET-MAD, 6 runs (99 atoms): 1,685 to 2,262 s each on 4 vCPUs (AMD EPYC, Intel Xeon).", "r²SCAN relaxation of the glass in the DFT code, 6 runs (99 atoms): 126 to 374 s each on 16 vCPUs (AMD EPYC).", "levels of the glass in the DFT code, once with HSE06 and twice with dielectric-dependent PBE0, 6 runs (99 atoms): 277 to 723 s each on 16 vCPUs (AMD EPYC, Intel Xeon).", "melt and quench of the insulator on the channel with PET-MAD, 10 runs (270 atoms): 706 to 1,478 s each on 16 vCPUs (AMD EPYC, Intel Xeon).", "r²SCAN relaxation of the stack in the DFT code, 10 runs (366 atoms): 231 to 493 s each on 16 vCPUs (AMD EPYC, Intel Xeon)."]}